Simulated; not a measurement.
{"series": "Wet etching of Si(OSiH₃)₂(OH)–CH₃, with 3 further water molecules", "what_changes": "the etchant", "about": "These values are gathered from the members' own records, and the series may have further members that aren't given here. A pair of members is compared in the methods that have both. The methods disagree on it if two put it in opposite orders, each by more than any stated margin, and it's otherwise too close to tell if one is within that margin. Signs are counted likewise. A percentage is null where the mean size is within the margin. Agreement between methods doesn't show that they're right.", "quantities": [{"quantity": "the free-energy barrier at 25 °C, in kJ/mol, as the largest rise from the separate reactants, their complex or an intermediate", "methods_and_checks": ["Each cluster is a free molecule, whose name gives the bond that breaks after a dash, or as atoms 1 and 2 of its SMILES, and one step's rate isn't a film's etch rate. The functionals' values are def2-TZVPD single points by PySCF 2.15.1, in SMD water unless another continuum is named, on B3LYP-D4's structures, which a learned potential proposed, and with B3LYP-D4's vibrations. Any CCSD(T) is Psi4 1.11's DLPNO, with MP2's correction to the basis limit and ωB97M-V's solvation. The separate reactants are the cluster alone, and the etchant with its waters, each at 1 mol/L but for water, which is pure. Every method's barrier is along the path whose top is the lowest found by ωB97M-V, though it may start from a minimum beside that path, and every method's highest free energy is on that same path, which needn't be the lowest by the other methods. These calculations missed their check against measurements. ωB97M-V's barriers are 13 kJ/mol (17%) off on average for molecules in water, and order 49 of 53 clearly different pairs rightly, but its differences are about as far off as the measured ones are large. Against films' etch rates it's 27 kJ/mol (30%) off for Si, Ge and their compounds, and 44 (54%) too low for metals' oxides. It orders only 24 of 35 clear pairs of films rightly, and wrongly makes nitride faster than silica in dilute HF, and Ge slower than Si in H₂O₂.", {"for": ["OH⁻", "H₃O⁺ (hydrolysis)", "water, helped by NH₃", "water, helped by ethylenediamine", "OH⁻ with N(CH₃)₄⁺"], "about": "Water's own path also runs in such a bath, so a barrier above water's doesn't mean that this etchant slows the step."}, {"for": ["H₃O⁺ (hydrolysis)"], "about": "H₃O⁺ has to stay beside the bond, and one of its own few waters attacks, so its barrier is probably higher than in a bath. "}, {"for": ["two HF", "HF with H₃O⁺", "F⁻ with NH₄⁺", "OH⁻ with N(CH₃)₄⁺", "H₂O₂ with F⁻, as an oxidant", "H₂SO₅, as an oxidant"], "about": "The etchant's parts start together, and the cost of bringing them together from a dilute bath is left out."}, {"for": ["H₂O₂, as an oxidant", "HO₂⁻, as an oxidant", "peracetic acid, as an oxidant", "H₂O₂ with F⁻, as an oxidant", "H₂SO₅, as an oxidant"], "about": "In our oxidations by peroxides, ωB97M-V is on average 14 kJ/mol (about 12% of the barrier) above CCSD(T) at 100 highest saddles whose O–O is over 1.7 Å, by up to 49, but on average level with it at 292 shorter ones. So a barrier with a long O–O is probably too high, and its choice between two mechanisms with unlike O–O lengths is unreliable."}, {"for": ["H₂O₂, as an oxidant", "HO₂⁻, as an oxidant", "peracetic acid, as an oxidant", "H₂O₂ with F⁻, as an oxidant", "H₂SO₅, as an oxidant"], "about": "The products' complex is the lowest oxidised form that was found, which may lie further steps beyond the last saddle."}], "members": [{"member": "water", "note": "Associative.", "ωB97M-V": 206.0, "PBE0-D3(BJ)": 199.6, "r²SCAN-D4": 183.9, "LC-ωPBE-D3(BJ)": 205.6, "ωB97M-V in C-PCM": 211.6}, {"member": "OH⁻", "note": "Associative.", "ωB97M-V": 139.9, "PBE0-D3(BJ)": 145.4, "r²SCAN-D4": 139.5, "LC-ωPBE-D3(BJ)": 152.6, "ωB97M-V in C-PCM": 132.5}, {"member": "H₃O⁺ (hydrolysis)", "note": "Dissociative.", "PBE0-D3(BJ)": 185.7, "r²SCAN-D4": 177.8, "LC-ωPBE-D3(BJ)": 194.2, "ωB97M-V in C-PCM": 193.2}, {"member": "HF", "note": "Associative.", "ωB97M-V": 171.7, "PBE0-D3(BJ)": 169.5, "r²SCAN-D4": 153.3, "LC-ωPBE-D3(BJ)": 174.4, "ωB97M-V in C-PCM": 175.9}, {"member": "F⁻", "note": "Associative.", "ωB97M-V": 169.6, "PBE0-D3(BJ)": 170.6, "r²SCAN-D4": 158.7, "LC-ωPBE-D3(BJ)": 184.7, "ωB97M-V in C-PCM": 164.2}, {"member": "HF₂⁻", "note": "Associative.", "ωB97M-V": 168.6, "PBE0-D3(BJ)": 171.3, "r²SCAN-D4": 151.3, "LC-ωPBE-D3(BJ)": 175.8, "ωB97M-V in C-PCM": 172.0}, {"member": "two HF", "note": "Associative. Its zero leaves out the coming together of HF and HF from a dilute bath, whose free energy is +4 kJ/mol by ωB97M-V at 1 mol/L, from three waters round each.", "ωB97M-V": 175.2, "PBE0-D3(BJ)": 173.8, "r²SCAN-D4": 155.1, "LC-ωPBE-D3(BJ)": 177.4, "ωB97M-V in C-PCM": 184.2}, {"member": "HF with H₃O⁺", "note": "Associative. Its zero leaves out the coming together of HF and H₃O⁺ from a dilute bath, whose free energy is +21 kJ/mol by ωB97M-V at 1 mol/L, from three waters round each.", "ωB97M-V": 164.6, "PBE0-D3(BJ)": 165.3, "r²SCAN-D4": 152.4, "LC-ωPBE-D3(BJ)": 166.2, "ωB97M-V in C-PCM": 164.9}, {"member": "F⁻ with NH₄⁺", "note": "Direct. Its zero leaves out the coming together of F⁻ and NH₄⁺ from a dilute bath, whose free energy is −6 kJ/mol by ωB97M-V at 1 mol/L, from three waters round each.", "ωB97M-V": 187.5, "PBE0-D3(BJ)": 189.2, "r²SCAN-D4": 174.8, "LC-ωPBE-D3(BJ)": 198.6, "ωB97M-V in C-PCM": 186.9}, {"member": "H₃PO₄", "note": "Direct.", "ωB97M-V": 189.9, "PBE0-D3(BJ)": 182.8, "r²SCAN-D4": 172.9, "LC-ωPBE-D3(BJ)": 184.9, "ωB97M-V in C-PCM": 194.3}, {"member": "water, helped by NH₃", "note": "Associative.", "ωB97M-V": 164.6, "PBE0-D3(BJ)": 159.2, "r²SCAN-D4": 149.8, "LC-ωPBE-D3(BJ)": 168.9, "ωB97M-V in C-PCM": 167.7}, {"member": "water, helped by ethylenediamine", "note": "Associative.", "ωB97M-V": 153.0, "PBE0-D3(BJ)": 151.4, "r²SCAN-D4": 143.4, "LC-ωPBE-D3(BJ)": 160.1, "ωB97M-V in C-PCM": 152.6}, {"member": "OH⁻ with N(CH₃)₄⁺", "note": "Associative. Its zero leaves out the coming together of C₄H₁₂N⁺ and OH⁻ from a dilute bath, whose free energy is +6 kJ/mol by ωB97M-V at 1 mol/L, from three waters round each. Its record lists a doubt.", "ωB97M-V": 139.1, "PBE0-D3(BJ)": 146.7, "r²SCAN-D4": 141.4, "LC-ωPBE-D3(BJ)": 154.1, "ωB97M-V in C-PCM": 133.4}, {"member": "NH₂O⁻", "note": "Associative. Its record lists a doubt.", "ωB97M-V": 146.6, "PBE0-D3(BJ)": 151.8, "r²SCAN-D4": 137.3, "LC-ωPBE-D3(BJ)": 151.8, "ωB97M-V in C-PCM": 147.6}, {"member": "H₂O₂, as an oxidant", "note": "Oxidation in several steps.", "ωB97M-V": 174.2, "PBE0-D3(BJ)": 162.3, "r²SCAN-D4": 123.7, "LC-ωPBE-D3(BJ)": 199.8, "ωB97M-V in C-PCM": 175.8}, {"member": "HO₂⁻, as an oxidant", "note": "Oxidation in several steps.", "ωB97M-V": 137.9, "PBE0-D3(BJ)": 121.1, "r²SCAN-D4": 78.3, "LC-ωPBE-D3(BJ)": 168.8, "ωB97M-V in C-PCM": 128.5}, {"member": "peracetic acid, as an oxidant", "note": "Oxidation in several steps.", "ωB97M-V": 160.1, "PBE0-D3(BJ)": 139.3, "r²SCAN-D4": 97.1, "LC-ωPBE-D3(BJ)": 182.5, "ωB97M-V in C-PCM": 168.1}, {"member": "H₂O₂ with F⁻, as an oxidant", "note": "Oxidation in several steps. Its zero leaves out the coming together of F⁻ and H₂O₂ from a dilute bath, whose free energy is −6 kJ/mol by ωB97M-V at 1 mol/L, from three waters round each.", "ωB97M-V": 179.4, "PBE0-D3(BJ)": 160.2, "r²SCAN-D4": 118.8, "LC-ωPBE-D3(BJ)": 208.0, "ωB97M-V in C-PCM": 170.5}, {"member": "H₂SO₅, as an oxidant", "note": "Oxidation in several steps. Its zero leaves out the coming together of HSO₅⁻ and H₃O⁺ from a dilute bath, whose free energy is +20 kJ/mol by ωB97M-V at 1 mol/L, from three waters round each. Its record lists a doubt.", "ωB97M-V": 173.6, "PBE0-D3(BJ)": 147.7, "r²SCAN-D4": 110.2, "LC-ωPBE-D3(BJ)": 191.6, "ωB97M-V in C-PCM": 174.6}]}, {"quantity": "the path's highest free energy above the separate reactants at 25 °C, in kJ/mol", "methods_and_checks": ["Each cluster is a free molecule, whose name gives the bond that breaks after a dash, or as atoms 1 and 2 of its SMILES, and one step's rate isn't a film's etch rate. The functionals' values are def2-TZVPD single points by PySCF 2.15.1, in SMD water unless another continuum is named, on B3LYP-D4's structures, which a learned potential proposed, and with B3LYP-D4's vibrations. Any CCSD(T) is Psi4 1.11's DLPNO, with MP2's correction to the basis limit and ωB97M-V's solvation. The separate reactants are the cluster alone, and the etchant with its waters, each at 1 mol/L but for water, which is pure. Every method's barrier is along the path whose top is the lowest found by ωB97M-V, though it may start from a minimum beside that path, and every method's highest free energy is on that same path, which needn't be the lowest by the other methods. These calculations missed their check against measurements. ωB97M-V's barriers are 13 kJ/mol (17%) off on average for molecules in water, and order 49 of 53 clearly different pairs rightly, but its differences are about as far off as the measured ones are large. Against films' etch rates it's 27 kJ/mol (30%) off for Si, Ge and their compounds, and 44 (54%) too low for metals' oxides. It orders only 24 of 35 clear pairs of films rightly, and wrongly makes nitride faster than silica in dilute HF, and Ge slower than Si in H₂O₂.", {"for": ["OH⁻", "H₃O⁺ (hydrolysis)", "water, helped by NH₃", "water, helped by ethylenediamine", "OH⁻ with N(CH₃)₄⁺"], "about": "Water's own path also runs in such a bath, so a barrier above water's doesn't mean that this etchant slows the step."}, {"for": ["H₃O⁺ (hydrolysis)"], "about": "H₃O⁺ has to stay beside the bond, and one of its own few waters attacks, so its barrier is probably higher than in a bath. "}, {"for": ["two HF", "HF with H₃O⁺", "F⁻ with NH₄⁺", "OH⁻ with N(CH₃)₄⁺", "H₂O₂ with F⁻, as an oxidant", "H₂SO₅, as an oxidant"], "about": "The etchant's parts start together, and the cost of bringing them together from a dilute bath is left out."}, {"for": ["H₂O₂, as an oxidant", "HO₂⁻, as an oxidant", "peracetic acid, as an oxidant", "H₂O₂ with F⁻, as an oxidant", "H₂SO₅, as an oxidant"], "about": "In our oxidations by peroxides, ωB97M-V is on average 14 kJ/mol (about 12% of the barrier) above CCSD(T) at 100 highest saddles whose O–O is over 1.7 Å, by up to 49, but on average level with it at 292 shorter ones. So a barrier with a long O–O is probably too high, and its choice between two mechanisms with unlike O–O lengths is unreliable."}, {"for": ["H₂O₂, as an oxidant", "HO₂⁻, as an oxidant", "peracetic acid, as an oxidant", "H₂O₂ with F⁻, as an oxidant", "H₂SO₅, as an oxidant"], "about": "The products' complex is the lowest oxidised form that was found, which may lie further steps beyond the last saddle."}], "members": [{"member": "water", "ωB97M-V": 206.0, "PBE0-D3(BJ)": 199.6, "r²SCAN-D4": 183.9, "LC-ωPBE-D3(BJ)": 205.6, "ωB97M-V in C-PCM": 211.6}, {"member": "OH⁻", "ωB97M-V": 129.2, "PBE0-D3(BJ)": 133.7, "r²SCAN-D4": 125.5, "LC-ωPBE-D3(BJ)": 145.5, "ωB97M-V in C-PCM": 122.7}, {"member": "H₃O⁺ (hydrolysis)", "PBE0-D3(BJ)": 185.7, "r²SCAN-D4": 177.8, "LC-ωPBE-D3(BJ)": 194.2, "ωB97M-V in C-PCM": 193.2}, {"member": "HF", "ωB97M-V": 171.7, "PBE0-D3(BJ)": 169.5, "r²SCAN-D4": 153.3, "LC-ωPBE-D3(BJ)": 174.4, "ωB97M-V in C-PCM": 175.9}, {"member": "F⁻", "ωB97M-V": 169.6, "PBE0-D3(BJ)": 170.6, "r²SCAN-D4": 158.7, "LC-ωPBE-D3(BJ)": 184.7, "ωB97M-V in C-PCM": 164.2}, {"member": "HF₂⁻", "ωB97M-V": 168.6, "PBE0-D3(BJ)": 171.3, "r²SCAN-D4": 151.3, "LC-ωPBE-D3(BJ)": 175.8, "ωB97M-V in C-PCM": 172.0}, {"member": "two HF", "ωB97M-V": 175.2, "PBE0-D3(BJ)": 173.8, "r²SCAN-D4": 155.1, "LC-ωPBE-D3(BJ)": 177.4, "ωB97M-V in C-PCM": 184.2}, {"member": "HF with H₃O⁺", "ωB97M-V": 164.6, "PBE0-D3(BJ)": 165.3, "r²SCAN-D4": 152.4, "LC-ωPBE-D3(BJ)": 166.2, "ωB97M-V in C-PCM": 164.9}, {"member": "F⁻ with NH₄⁺", "ωB97M-V": 187.5, "PBE0-D3(BJ)": 189.2, "r²SCAN-D4": 174.8, "LC-ωPBE-D3(BJ)": 198.6, "ωB97M-V in C-PCM": 186.9}, {"member": "H₃PO₄", "ωB97M-V": 189.9, "PBE0-D3(BJ)": 182.8, "r²SCAN-D4": 172.9, "LC-ωPBE-D3(BJ)": 184.9, "ωB97M-V in C-PCM": 194.3}, {"member": "water, helped by NH₃", "ωB97M-V": 164.6, "PBE0-D3(BJ)": 159.2, "r²SCAN-D4": 149.8, "LC-ωPBE-D3(BJ)": 168.9, "ωB97M-V in C-PCM": 167.7}, {"member": "water, helped by ethylenediamine", "ωB97M-V": 153.0, "PBE0-D3(BJ)": 151.4, "r²SCAN-D4": 143.4, "LC-ωPBE-D3(BJ)": 160.1, "ωB97M-V in C-PCM": 152.6}, {"member": "OH⁻ with N(CH₃)₄⁺", "ωB97M-V": 120.5, "PBE0-D3(BJ)": 127.5, "r²SCAN-D4": 121.7, "LC-ωPBE-D3(BJ)": 137.1, "ωB97M-V in C-PCM": 112.1}, {"member": "NH₂O⁻", "ωB97M-V": 135.7, "PBE0-D3(BJ)": 140.1, "r²SCAN-D4": 124.6, "LC-ωPBE-D3(BJ)": 143.5, "ωB97M-V in C-PCM": 135.6}, {"member": "H₂O₂, as an oxidant", "ωB97M-V": 174.2, "PBE0-D3(BJ)": 162.3, "r²SCAN-D4": 123.7, "LC-ωPBE-D3(BJ)": 199.8, "ωB97M-V in C-PCM": 175.8}, {"member": "HO₂⁻, as an oxidant", "ωB97M-V": 137.9, "PBE0-D3(BJ)": 121.1, "r²SCAN-D4": 78.3, "LC-ωPBE-D3(BJ)": 168.8, "ωB97M-V in C-PCM": 128.5}, {"member": "peracetic acid, as an oxidant", "ωB97M-V": 160.1, "PBE0-D3(BJ)": 139.3, "r²SCAN-D4": 97.1, "LC-ωPBE-D3(BJ)": 182.5, "ωB97M-V in C-PCM": 168.1}, {"member": "H₂O₂ with F⁻, as an oxidant", "ωB97M-V": 179.4, "PBE0-D3(BJ)": 160.2, "r²SCAN-D4": 118.8, "LC-ωPBE-D3(BJ)": 208.0, "ωB97M-V in C-PCM": 170.5}, {"member": "H₂SO₅, as an oxidant", "ωB97M-V": 173.6, "PBE0-D3(BJ)": 147.7, "r²SCAN-D4": 110.2, "LC-ωPBE-D3(BJ)": 191.6, "ωB97M-V in C-PCM": 174.6}]}, {"quantity": "the free energy of the whole reaction with the neutral reagent, between separate molecules with no explicit water at 25 °C, in kJ/mol", "methods_and_checks": ["Each cluster is a free molecule, whose name gives the bond that breaks after a dash, or as atoms 1 and 2 of its SMILES, and one step's rate isn't a film's etch rate. The functionals' values are def2-TZVPD single points by PySCF 2.15.1, in SMD water unless another continuum is named, on B3LYP-D4's structures, which a learned potential proposed, and with B3LYP-D4's vibrations. Any CCSD(T) is Psi4 1.11's DLPNO, with MP2's correction to the basis limit and ωB97M-V's solvation. The separate reactants are the cluster alone, and the etchant with its waters, each at 1 mol/L but for water, which is pure.", "Against eight measured equilibria, ωB97M-V's net reactions are 28 kJ/mol (109%) too favourable for the four in which HF replaces a borate's OH, and 6 (47%) off on average for the rest.", {"for": ["HF"], "about": "Against the NBS tables (Wagman et al., J. Phys. Chem. Ref. Data 11, Suppl. 2, 1982), ωB97M-V in SMD hydrates a lone HF 14 kJ/mol (43%) too weakly, and a water 4 kJ/mol (16%) too strongly, which by itself makes the side with HF too high."}], "members": [{"member": "water", "ωB97M-V": -96.2, "PBE0-D3(BJ)": -90.3, "r²SCAN-D4": -100.6, "LC-ωPBE-D3(BJ)": -90.8, "CCSD(T)": -98.0, "ωB97M-V in C-PCM": -104.9}, {"member": "HF", "ωB97M-V": -127.1, "PBE0-D3(BJ)": -120.1, "r²SCAN-D4": -133.5, "LC-ωPBE-D3(BJ)": -120.8, "CCSD(T)": -130.2, "ωB97M-V in C-PCM": -133.3}, {"member": "H₃PO₄", "ωB97M-V": -92.2, "PBE0-D3(BJ)": -87.0, "r²SCAN-D4": -94.0, "LC-ωPBE-D3(BJ)": -91.6, "CCSD(T)": -94.1, "ωB97M-V in C-PCM": -96.9}, {"member": "H₂O₂, as an oxidant", "ωB97M-V": -322.2, "PBE0-D3(BJ)": -315.8, "r²SCAN-D4": -318.7, "LC-ωPBE-D3(BJ)": -321.4, "CCSD(T)": -332.2, "ωB97M-V in C-PCM": -323.8}, {"member": "peracetic acid, as an oxidant", "ωB97M-V": -325.6, "PBE0-D3(BJ)": -316.8, "r²SCAN-D4": -312.6, "LC-ωPBE-D3(BJ)": -325.8, "CCSD(T)": -332.9, "ωB97M-V in C-PCM": -325.2}, {"member": "H₂SO₅, as an oxidant", "ωB97M-V": -344.4, "PBE0-D3(BJ)": -337.9, "r²SCAN-D4": -333.3, "LC-ωPBE-D3(BJ)": -347.1, "CCSD(T)": -352.1, "ωB97M-V in C-PCM": -345.1}], "agreement": {"margin": 4.0, "all methods": {"on_each_member's_sign": {"agree": 6, "disagree": 0}, "on_each_pair's_order": {"agree": 13, "disagree": 1, "too_close_to_tell": 1}}, "PBE0-D3(BJ) against ωB97M-V": {"on_each_member's_sign": {"agree": 6, "disagree": 0}, "on_each_pair's_order": {"agree": 13, "disagree": 0, "too_close_to_tell": 2}, "mean_difference": 6.63, "mean_absolute_difference_as_percent_of_the_mean_size": 3.0, "mean_absolute_difference_in_changes_between_members_as_percent_of_their_mean_size": 1.0}, "r²SCAN-D4 against ωB97M-V": {"on_each_member's_sign": {"agree": 6, "disagree": 0}, "on_each_pair's_order": {"agree": 13, "disagree": 0, "too_close_to_tell": 2}, "mean_difference": 2.5, "mean_absolute_difference_as_percent_of_the_mean_size": 3.1, "mean_absolute_difference_in_changes_between_members_as_percent_of_their_mean_size": 6.9}, "LC-ωPBE-D3(BJ) against ωB97M-V": {"on_each_member's_sign": {"agree": 6, "disagree": 0}, "on_each_pair's_order": {"agree": 13, "disagree": 0, "too_close_to_tell": 2}, "mean_difference": 1.7, "mean_absolute_difference_as_percent_of_the_mean_size": 1.2, "mean_absolute_difference_in_changes_between_members_as_percent_of_their_mean_size": 2.9}, "CCSD(T) against ωB97M-V": {"on_each_member's_sign": {"agree": 6, "disagree": 0}, "on_each_pair's_order": {"agree": 13, "disagree": 0, "too_close_to_tell": 2}, "mean_difference": -5.3, "mean_absolute_difference_as_percent_of_the_mean_size": 2.4, "mean_absolute_difference_in_changes_between_members_as_percent_of_their_mean_size": 2.9}, "ωB97M-V in C-PCM against ωB97M-V": {"on_each_member's_sign": {"agree": 6, "disagree": 0}, "on_each_pair's_order": {"agree": 13, "disagree": 0, "too_close_to_tell": 2}, "mean_difference": -3.58, "mean_absolute_difference_as_percent_of_the_mean_size": 1.7, "mean_absolute_difference_in_changes_between_members_as_percent_of_their_mean_size": 3.0}}}]}